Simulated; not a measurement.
{"step": "SiHCH2CHCH2* → SiCH2CHCH2* + H*", "face": "PtSi(011)", "about": "Part of a network of reactions for the thermal atomic layer deposition of PtSi on itself. The slab was cut from the crystal at rev-vdW-DF2's lattice (a = 5.657, b = 3.626, c = 5.967 Å), and is 8.2 Å thick, with its lowest 50% of atoms held and Si outermost. In rev-vdW-DF2 it had the lowest surface energy of 37 endings of 9 low-index faces that aren't polar, each in its smallest cell, at chemical potentials midway between those of the film's equilibria with its two neighbouring solids. In rev-vdW-DF2's tests of this slab with Cl, CO and an adatom, a finer k-mesh than the energies' moved an energy of adsorption by up to 0.02 eV (1.4%), and more held layers by 0.11 eV (9.7%), where the percentages are of those energies' mean size.", "method": "Plane-wave PAW DFT in our DFT code. rev-vdW-DF2 made the structures and vibrations, from starts that learned potentials proposed, and r²SCAN+rVV10, optB88-vdW and RPBE are single points on those structures. optB88-vdW is close kin to rev-vdW-DF2, so their agreement shows little, and RPBE has no dispersion, so it binds large fragments too weakly. A star marks what is adsorbed. Each fragment is alone in its cell on a clean face, where a film that grows is crowded and rough. Energies are electronic, with no zero-point energy unless they say so. The slab is Pt48Si48, with its lowest 48 atoms held, in a cell of 1.58 nm² by 25 Å, with a dipole correction. Its k-mesh is 2×2 shifted for structures and 2×2 shifted for energies, which are extrapolated from a Gaussian smearing of 0.2 eV. Each energy had a search for lower electronic states. rev-vdW-DF2's also tested for a magnet, and the other methods have spin only where it found one. Wavenumbers are with the slab held still, so by the reduced mass the stretch of a bond to one of its atoms is too low, by up to about half where that atom is much the lighter. Reactants and products are each at their lowest found, and apart, from runs that aren't among those timed here. Atoms count as bonded within 1.22 times the sum of their covalent radii plus 0.1 Å, and hollows of different stacking aren't told apart.", "search": "The learned potential PET-MAD began 18 scans and 40 guesses with the bonds half made, and refined the lowest, which it also tried at 24 other places. Another learned potential climbed from 32 copies of the lowest tops. DFT tried 3 of the lowest paths, and a lower one may exist. Moves between sites and conformers are taken to be faster than the step. One calculator jumped between all these structures, which is the likely cause of any warning on its trajectory's energy.", "known_errors": ["Against 15 barriers of small molecules on Ru, Rh, Ir and NiAl, derived from measurements (three are those of functionals that match molecular beams, one of them RPBE), the mean absolute error was 0.41 eV (46% of the mean size) in rev-vdW-DF2, 0.50 (55%) in r²SCAN+rVV10, 0.35 (39%) in optB88-vdW and 0.16 (18%) in RPBE. On average rev-vdW-DF2 put the 7 from the gas 0.56 eV (77%) too low, the 5 splittings on the surface 0.29 eV (31%) too low and the 3 recombinations 0.28 eV (22%) too high. In rev-vdW-DF2, 29 differences between them of over 0.2 eV (0.87 on average) were 58% off, and 86% had the right sign. So rev-vdW-DF2 missed our pass mark (0.2 eV and 25%, with differences under 50% off and 85% right in sign). RPBE met it. Trends between faces are barely tested. No measured case had a halogen, a precursor or a large ligand, or was on Mo or a silicide.", "A random 162 steps were searched again on PET-MAD alone, about three times as hard and from another seed. In rev-vdW-DF2 its top was over 0.1 eV lower (about 14% of a typical barrier) in 24, and that much higher in 11. Only 10 of the lower ones were converged saddles that lead to the products, and those were at most 0.5 eV lower.", "As a test of the program alone, VASP made r²SCAN+rVV10 single points on the same structures for 1099 steps of smaller fragments without spin. Its barriers differed from our DFT code's by a mean 0.004 eV (0.6% of their mean size), and by at most 0.03."], "outcome": "The top is a saddle that was converged on DFT's forces, with a negative curvature along its mode. DFT relaxations from its two sides gave the structures before and after it. Those could stop at 0.05 eV/Å, so either may be a shelf and no true minimum.", "top_above_the_reactants_eV": {"rev-vdW-DF2": 0.62, "r²SCAN+rVV10": 0.69, "optB88-vdW": 0.74, "RPBE": 0.63, "range": "0.12 eV, 18% of their mean size (0.12 eV without RPBE)"}, "reaction_energy_eV": {"rev-vdW-DF2": -0.26, "r²SCAN+rVV10": -0.31, "optB88-vdW": -0.17, "RPBE": -0.38, "range": "0.21 eV, 75% of their mean size (0.14 eV without RPBE)", "signs": "agree"}, "rates": {"about": "By transition-state theory, at kT/h over the highest in free energy of the top and the two sides, with no tunnelling, diffusion or count of equivalent paths. Where two fragments meet, a constant is per site, and is to be multiplied by both coverages. The adsorbate's atoms vibrate harmonically on a rigid slab, with imaginary modes and those under 50 cm⁻¹ raised to that, which understates the entropy of what is loosely bound.", "°C": [200, 300, 400], "forward": {"rev-vdW-DF2_zero_point_change_to_the_top_eV": -0.09, "rev-vdW-DF2_prefactor_over_the_top_at_300_°C_per_s": "6.7e+12", "log10_rate_constant_per_s": {"rev-vdW-DF2": [7.1, 8.2, 8.9], "r²SCAN+rVV10": [6.3, 7.5, 8.3], "optB88-vdW": [5.8, 7.1, 8.0], "RPBE": [7.0, 8.0, 8.8], "range": [1.3, 1.1, 0.9], "range_without_RPBE": [1.3, 1.1, 0.9]}}, "backward": {"rev-vdW-DF2_zero_point_change_to_the_top_eV": -0.07, "rev-vdW-DF2_prefactor_over_the_top_at_300_°C_per_s": "4.6e+12", "log10_rate_constant_per_s": {"rev-vdW-DF2": [4.0, 5.6, 6.6], "r²SCAN+rVV10": [2.7, 4.5, 5.7], "optB88-vdW": [3.7, 5.3, 6.4], "RPBE": [2.6, 4.4, 5.7], "range": [1.4, 1.2, 0.9], "range_without_RPBE": [1.3, 1.1, 0.9]}}}, "in_rev-vdW-DF2": {"apart": {"SiHCH2CHCH2*": "C to 1 Si (×2); Si to 1 Pt and 1 Si", "SiCH2CHCH2*": "C to 1 Si (×2); Si to 3 Pt and 2 Si", "H*": "H to 1 Si"}, "along_the_path": {"before": {"eV_against_the_top_on_the_structures_mesh": -0.58, "parting_Si9–H10_Å": 1.5, "bonded": "C to 1 Si (×2); Si to 2 Pt"}, "top": {"eV_against_the_top_on_the_structures_mesh": 0.0, "parting_Si9–H10_Å": 1.73, "bonded": "C to 1 Si (×2); Si to 3 Pt and 2 Si; H to 1 Si"}, "after": {"eV_against_the_top_on_the_structures_mesh": -0.44, "parting_Si9–H10_Å": 3.08, "bonded": "C to 1 Si (×2); Si to 3 Pt and 2 Si; H to 1 Si"}}, "at_the_top": {"bonds_to_the_slab_Å": {"C1–Si(s)": [1.94], "C4–Si(s)": [2.0], "Si9–Pt(s)": [2.49, 2.6, 2.6], "Si9–Si(s)": [2.8, 2.8], "H10–Si(s)": [1.74]}, "own_bonds_Å": {"C1–C4": 1.56, "C4–C6": 1.54, "C6–Si9": 1.92, "Si9–H10": 1.73}, "bader_charge_e": -0.79, "bader_charges_e": {"C1": -0.64, "C4": -0.52, "C6": -0.64, "Si9": 1.47}, "work_function_eV": {"clean": 5.07, "with_it": 4.51}, "d_band_centre_of_the_bonded_atoms_when_clean_eV": -3.44, "largest_move_of_a_slab_atom_Å": 0.33, "wavenumbers_cm-1": "202i 141 160 223 248 274 299 440 478 589 641 705 743 760 834 959 1007 1048 1072 1157 1173 1205 1229 1378 1396 2907 2921 2925 2977 2985", "structure_Å": "C1 0.00 0.00 1.69; H2 0.12 0.75 2.49; H3 0.73 -0.80 1.88; C4 -1.46 -0.56 1.73; H5 -1.53 -1.31 2.55; C6 -2.43 0.60 2.03; H7 -3.48 0.25 2.10; H8 -2.17 1.06 3.00; Si9 -2.40 1.91 0.63; H10 -3.20 3.31 1.23; Si(s) 0.45 0.73 -0.04; Si(s) -1.84 -1.53 0.03; Si(s) -2.60 2.82 -2.01; Pt(s) -1.78 0.55 -1.36; Pt(s) -0.42 2.97 -0.68; Pt(s) -4.48 1.57 -0.89; Si(s) -4.26 3.89 -0.02"}}, "run_times": ["a search for a fragment's poses with the learned potential PET-MAD (106 atoms): 443 s on 16 vCPUs (AMD EPYC).", "a search for a step's saddles with the learned potential PET-MAD (106 atoms): 1,225 s on 16 vCPUs (Intel Xeon).", "rev-vdW-DF2 search for a saddle and its ends in our DFT code, with the learned potential PET-MAD choosing the steps, 2 runs (106 atoms): 674 to 1,330 s each on 16 vCPUs (Intel Xeon).", "rev-vdW-DF2 relaxation of a slab in our DFT code (96 atoms): 43 s on 16 vCPUs (AMD EPYC).", "rev-vdW-DF2 single point on a slab in our DFT code, with a search for lower electronic states, 3 runs (96 to 106 atoms): 25 to 295 s each on 16 vCPUs (AMD EPYC).", "r²SCAN+rVV10 single point on a slab in our DFT code, with a search for lower electronic states, 2 runs (96 to 106 atoms): 137 to 529 s each on 16 vCPUs (AMD EPYC, Intel Xeon).", "optB88-vdW single point on a slab in our DFT code, with a search for lower electronic states, 2 runs (96 to 106 atoms): 42 to 64 s each on 16 vCPUs (AMD EPYC, Intel Xeon).", "RPBE single point on a slab in our DFT code, with a search for lower electronic states, 2 runs (96 to 106 atoms): 25 to 33 s each on 16 vCPUs (AMD EPYC).", "searches for saddles and their ends with a learned potential, and not DFT (106 atoms): 10 s on one shared H100.", "rev-vdW-DF2 force constants of an adsorbate by finite differences in our DFT code, 2 runs (106 atoms): 786 to 2,331 s each on 16 vCPUs (AMD EPYC, Intel Xeon)."]}